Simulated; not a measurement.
{"formula": "Zr6PdBi2", "space_group": "P-62m", "property": "orbital make-up of the electronic states", "method": {"name": "r²SCAN, with Löwdin's projections of the states", "program": "our DFT code", "known_error": "In our tests on 61 crystals, our DFT code and VASP agreed within 0.05 eV on a centre and 1 point on a share nine times in ten, but another choice of orbitals often changes a share by 10 to 60% of itself, and typically moves a centre by 0.1 eV, or by 0.3 for an early metal's d and 0.7 for a metal's p."}, "notes": ["Our DFT code projects the states on free atoms' orbitals, made orthogonal by Löwdin's method, and our own script averages over energy, so counts and shares are approximate.", "A shell's centre is the mean energy of the middle 80% of its filled states, over all its element's atoms, and its marks are the means around their 10% and 90% points. Its count includes its share of the bonds, so a formally empty shell has one too.", "Energies are from the Fermi level, and states are counted down to −12 eV, or −17 for Zr 4d, Bi 6s and Bi 6p. A shell may have gaps between its marks, so its centre is a mean and needn't be a level. Weight in a distant band can pull a mark far out, and the centre too.", "Densities of states are of both spins, and are converged to about 5%, except beside narrow peaks and in dips. Those at the Fermi level are averaged over about 0.1 eV, so beside a steep edge they take in its tail.", "The rest of the states lies in shells that aren't named, such as most elements' outer s, or in no orbital, as between the atoms. Most metals' empty p shells aren't projected on, so their neighbours' counts and shares take in part of that weight.", "These states are calculated without spin–orbit coupling, which would split Bi 6p."], "values": {"filled_shells": {"Zr 4d": {"electrons_per_atom": 3.1, "centre_eV": -1.63, "lower_mark_eV": -4.4, "upper_mark_eV": -0.3}, "Pd 4d": {"electrons_per_atom": 9.0, "centre_eV": -4.22, "lower_mark_eV": -4.7, "upper_mark_eV": -3.4}, "Bi 6s": {"electrons_per_atom": 1.6, "centre_eV": -11.77, "lower_mark_eV": -12.3, "upper_mark_eV": -9.8}, "Bi 6p": {"electrons_per_atom": 3.6, "centre_eV": -3.56, "lower_mark_eV": -5.0, "upper_mark_eV": -1.5}}, "states_at_the_fermi_level_per_eV_per_atom": 0.65, "mean_states_per_eV_per_atom_in_ranges_from_the_fermi_level": {"−1.5 to 0 eV": 1.06, "−0.3 to 0 eV": 0.65, "0 to 0.3 eV": 0.65, "0 to 1.5 eV": 0.86}, "shares_at_the_fermi_level_percent": {"Zr 4d": 86, "Pd 4d": 3, "Bi 6p": 2, "the rest": 9}, "states_at_the_fermi_level_per_eV_per_atom_of_its_element": {"Zr 4d": 0.84, "Pd 4d": 0.17, "Bi 6s": 0.006, "Bi 6p": 0.058}}, "structure": {"cell": {"a": 7.961, "c": 3.73}, "sites": [["Zr", "3f", 0.4007, 0, 0], ["Zr", "3g", 0.7534, 0, 0.5], ["Pd", "1a", 0, 0, 0], ["Bi", "2d", "1/3", "2/3", 0.5]], "relaxed_in": "r²SCAN", "starting_structure": "a calculated one, made by putting other elements into a structure from the Materials Project or the Crystallography Open Database and relaxing it with the learned potential PET-OMat"}, "ground_state": {"method": "r²SCAN", "program": "our DFT code", "energy_above_hull_meV_per_atom": 0, "magnetic_order": "none"}, "notes_on_the_results": {"notes": ["Within 1.5 eV of the Fermi level the density of states, per eV and atom and averaged over about 0.1 eV, is highest (1.43) at −0.60 eV. It stays above half of that from −1.63 to −0.28 eV, which reaches beyond those 1.5 eV. Within 1.5 eV of the Fermi level it is lowest (0.60) at +0.30 eV."]}, "run_times": {"this_property": ["Our DFT code, r²SCAN single point with density of states (9 atoms, 250 k-points, 1,800-point k-mesh for the density of states): 30 s on 16 vCPUs (AMD EPYC)."]}}